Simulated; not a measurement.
{"formula": "Ba2DySbO6", "space_group": "Fm-3m", "property": "band gap", "method": {"name": "HSE06, without phonons or spin–orbit coupling, but for the values that name the coupling", "program": "our DFT code"}, "notes": ["Real 4f levels can lie within the gap, and absorb light below it.", "The remaining notes are on the crystal's structure and ground state.", "Dy is calculated as trivalent, with its 4f electrons held in the core, so their moment and levels are left out. Its PAW file is pslibrary's, regenerated with an added f projector that was set by agreement with VASP.", "The ground state's values with spin–orbit coupling are our DFT code's without it, plus the changes that VASP finds in r²SCAN, since our DFT code can't add it with our PAW files that hold 4f electrons in the core."], "values": {"band_gap_eV": 5.64, "gap_type": "direct", "valence_top_at": "Γ", "conduction_bottom_at": "Γ", "least_direct_gap_eV": 5.64, "band_gap_with_spin_orbit_eV": 5.63, "least_direct_gap_with_spin_orbit_eV": 5.63}, "measured": ["Measured: band gap 4.52 eV (UV-Vis reflectance)."], "structure": {"cell": {"a": 8.434}, "sites": [["Ba", "8c", 0.25, 0.25, 0.25], ["Dy", "4a", 0, 0, 0], ["Sb", "4b", 0.5, 0.5, 0.5], ["O", "24e", 0.2639, 0, 0]], "relaxed_in": "r²SCAN", "starting_structure": "a measured one from the Crystallography Open Database"}, "ground_state": {"method": "r²SCAN", "program": "our DFT code", "energy_above_hull_meV_per_atom": 0, "band_gap_eV": 4.67, "band_gap_with_spin_orbit_eV": 4.67, "magnetic_order_without_4f_moments": "none"}, "notes_on_the_results": {"notes": ["The gap with spin–orbit coupling is HSE06's, less the 0.01 eV that the coupling takes from the gap in VASP's r²SCAN on this structure. That is only an estimate. The least direct gap with it is estimated in the same way. The coupling can't be added in our DFT code, since our PAW files with 4f electrons in the core are only scalar-relativistic."], "on_the_method": {"known_error": "In our tests on crystals other than halides to which it gave 4 to 6 eV, HSE06 missed 14 measured band gaps by 0.4 eV on average, nearly always too narrow, and 28 edges of absorption by as much, either way."}}, "run_times": {"this_property": ["Our DFT code, HSE06 single point with band energies (10 atoms, 4×4×4 k-mesh, bands at 1 k-point): 29 s on 16 vCPUs (AMD EPYC)."]}}